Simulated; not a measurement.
{"material": "amorphous Ti₇₄Nb₂₀Ta₆ oxide", "nominal_atomic_percent": {"Nb": 6.39, "O": 68.05, "Ta": 1.92, "Ti": 23.64}, "how_its_cells_were_made": "The learned potential PET-MAD-S 1.6 cooled 6 melts of about 98 atoms (starting temperature 2700 to 3400 K) at 59 to 74 K/ps, with its pressure corrected to DFT's, to 45% of their starting temperature, and then to 300 K in a few ps. VASP, in r²SCAN+rVV10 without spin, then relaxed each glass's atoms and volume at 0 K. Springs kept the hot anions from pairing. So fast a quench leaves more disorder than a real glass has, and the composition may really crystallise or unmix.", "cell": "Number 6 of 6. One cell's values scatter about the glass's.", "atoms_in_the_cell": {"Nb": 6, "O": 66, "Ta": 2, "Ti": 23}, "structure": {"method": "A learned potential's quench, last relaxed in r²SCAN+rVV10 by our DFT code.", "cubic_cell_side_angstrom": 10.429, "positions_angstrom": {"Nb": [[0.09, 9.35, 3.31], [3.04, 8.99, 2.14], [3.88, 1.63, 5.8], [4.97, 7.69, 0.05], [8.11, 5.49, 10.27], [9.25, 6.56, 6.91]], "O": [[9.2, 9.6, 1.51], [4.6, 4.47, 1.77], [2.83, 3.09, 10.36], [8.32, 0.31, 5.43], [2.67, 4.83, 8.15], [5.62, 1.2, 5.09], [8.98, 8.26, 3.64], [0.72, 6.78, 7.86], [2.02, 5.53, 5.73], [4.16, 9.94, 6.36], [8.94, 6.88, 1.39], [5.2, 6.39, 7.14], [10.07, 6.21, 4.92], [3.8, 3.55, 5.9], [6.85, 9.92, 3.08], [9.51, 8.54, 7.06], [7.7, 1.39, 8.09], [4.82, 0.57, 10.24], [3.27, 7.66, 6.6], [8.43, 2.16, 3.38], [9.81, 1.67, 0.41], [2.85, 1.72, 7.57], [6.73, 9.63, 6.95], [2.01, 0.86, 9.79], [5.99, 3.71, 4.09], [10.24, 5.27, 10.08], [8.12, 4.75, 3.78], [0.69, 2.87, 8.8], [0.58, 3.06, 4.6], [10.18, 1.2, 6.68], [10.39, 0.71, 3.87], [4.47, 7.41, 1.97], [1.35, 2.59, 1.99], [0.92, 8.8, 4.85], [10.14, 10.38, 8.83], [5.27, 8.77, 8.82], [0.52, 7.99, 10.15], [6.6, 6.49, 0.15], [2.23, 5.65, 0.64], [1.7, 9.63, 7.48], [7.96, 9.54, 9.06], [4.62, 5.77, 4.54], [0.13, 5.51, 2.64], [3.29, 8.68, 0.29], [5.05, 3.37, 9.5], [2.34, 0.67, 5.19], [5.25, 1.41, 7.96], [5.9, 8.32, 5.1], [6.05, 3.92, 6.91], [1.73, 10.4, 2.48], [7.2, 0.9, 0.13], [6.4, 8.97, 0.82], [7.75, 4.06, 9.1], [4.27, 10.36, 2.3], [6.89, 7.04, 3.01], [4.31, 6.2, 9.7], [3.47, 2.28, 3.81], [2.5, 4.78, 3.36], [7.92, 4.23, 1.24], [8.44, 6.56, 8.56], [10.0, 4.74, 7.17], [8.33, 3.19, 5.86], [5.95, 2.14, 2.07], [1.2, 7.99, 2.26], [7.68, 6.14, 5.94], [3.47, 8.41, 4.01]], "Ta": [[0.65, 6.52, 0.98], [5.14, 8.23, 6.94]], "Ti": [[7.28, 3.31, 2.68], [8.93, 0.18, 10.42], [4.13, 4.06, 3.52], [5.87, 0.47, 1.59], [0.79, 4.77, 8.45], [2.56, 9.13, 5.74], [6.65, 10.17, 5.0], [8.96, 6.27, 3.4], [7.08, 4.43, 5.46], [5.11, 7.26, 3.74], [1.64, 1.72, 3.47], [7.68, 8.42, 2.04], [1.09, 1.09, 7.92], [3.86, 4.6, 0.14], [6.52, 2.99, 8.32], [0.53, 8.51, 8.39], [8.65, 10.38, 7.37], [3.84, 1.79, 9.29], [3.56, 5.34, 6.64], [9.36, 2.0, 4.99], [6.33, 0.08, 8.98], [1.11, 2.2, 0.17], [1.0, 4.91, 4.38]]}}, "density": {"method": "The volume that VASP's r²SCAN+rVV10 gave after the learned potential's quench.", "known_error": "It was 4% from the measured density (root mean square) in 45 oxide glasses and dense films.", "g_per_cm3": 4.5}, "thermal_conductivity": {"method": "Calculated by the harmonic theory of Allen and Feldman, in r²SCAN+rVV10 without spin, by our plane-wave PAW DFT code. That relaxed the cell's atoms again at its volume, to 0.003 eV/Å, and found its force constants by perturbation theory, at 500 eV and Γ. They were interpolated to 4×4×4 wavevectors, with the long-ranged forces of the Born charges. A mode's diffusivity sums its couplings to the others by the heat flux, and we gave that sum's delta function a Gaussian's standard deviation of 1.2 meV, which is four spacings of the lower half of the modes. The modes have Bose–Einstein statistics, and the structure is frozen at every temperature. Anharmonicity, the long free paths of sound waves, any electrons' heat and a film's interfaces are left out.", "known_error": "It usually reads low, and it failed its check on films. For about 55 bulk oxide glasses at room temperature, it gave a median 0.8 of the measured value, and 0.65 to 1.1 for eight in ten. About a quarter of those were measured as diffusivities, which we multiplied by our own heat capacities. For 19 oxide and nitride films the median was 0.8 too, but that range was 0.5 to 1.6, and it predicted the changes between one laboratory's films no better than assuming none. In–Zn and In–Ga–Zn oxides read 0.45 to 0.75, and no oxide of Hf or Zr could be checked. Other temperatures are nearly unchecked, and the cold values can be much lower still, as Si₃N₄'s was at 100 K.", "at_300_k_w_per_m_k": 1.08, "along_x_y_and_z_at_300_k_w_per_m_k": [1.15, 1.04, 1.05], "by_temperature_w_per_m_k": {"100 K": 0.496, "150 K": 0.719, "200 K": 0.882, "250 K": 0.999, "300 K": 1.08, "400 K": 1.19, "500 K": 1.25, "600 K": 1.29}}, "dielectric_response": {"method": "Perturbation theory in r²SCAN+rVV10 by our DFT code, on a shifted 2×2×2 mesh, with the ions' part from the harmonic modes at Γ. One soft mode can dominate that part in a cell.", "known_error": "These weren't themselves checked against measurements. In 356 oxide cells both constants were a median 2% above those of a method in VASP, whose static constant erred by about 25% against measured oxides. That one was 1.6 to 1.8 times too high for five of nine films with much La or Zr, and only 0.4 to 0.6 of the four highest measured constants, those of Nb₂O₅, SrTa₂O₆, LaLuO₃ and a bismuth borate.", "electronic_dielectric_constant": 5.49, "static_dielectric_constant": 33.0, "mean_born_charges_e": {"Nb": 6.69, "O": -2.67, "Ta": 6.43, "Ti": 5.35}}, "run_times": ["r²SCAN+rVV10 relaxation, perturbation theory with a field and Allen–Feldman sums in our DFT code (97 atoms): 542 s on 16 vCPUs (AMD EPYC)."]}